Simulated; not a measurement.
{"formula": "Ba3B6O11F2", "space_group": "P2_1", "property": "Seebeck coefficient against doping and temperature", "of": {"carriers": "holes"}, "method": {"name": "Boltzmann equation at a constant relaxation time, on HSE06's bands with spin–orbit coupling, as our own script fitted them to its levels and r²SCAN's", "program": "The DFT code and BoltzTraP2 26.3.1", "known_error": "In our only tests with gaps over 1 eV in r²SCAN, on three oxides and TiCoSb, whose gaps reach 2.2 eV, it fell short of all 14 measured coefficients, typically by a third. Our checks add no k-points between the lines that a note describes, so a value can occasionally be off by several times what they show, above all where many bands cross near an edge, as in a supercell."}, "notes": ["Each mass is that of one parabolic band with as many holes and the same conductivity or Seebeck coefficient.", "The values without an axis are for grains of all orientations side by side. In so low a symmetry the axes are the conductivity's principal ones, which are found anew at each doping and temperature.", "While one sign of carrier conducts, the coefficient depends on how the relaxation time changes with energy, and not on its length. The second set of values has scattering in proportion to the density of states, which in doped crystals missed measurements by more, nearly always falling short, and sometimes had the wrong sign.", "The highest power factor is sought among the dopings of 10¹⁷ to 10²¹ per cm³ that give the coefficient the carriers' own sign, and leave the Fermi level within 0.5 eV of the gap.", "Doping only moves the Fermi level in the static crystal's bands, which is crude at 10²¹ per cm³. Phonon drag and polarons are left out, and whether the crystal can be so doped or so heated isn't calculated.", "The remaining notes are on the crystal's structure and ground state.", "The gap in r²SCAN is typically 20 to 30% too narrow, by our tests."], "caution": "Some of these results are doubtful; see the notes after them.", "values": {"net_doping_per_cm3": [1e+18, 1e+19, 1e+20, 1e+21], "seebeck_coefficient_microvolt_per_K": {"300 K": [743, 545, 346, 140], "600 K": [762, 563, 364, 157], "900 K": [775, 576, 377, 171]}, "seebeck_coefficient_with_scattering_by_density_of_states_microvolt_per_K": {"300 K": [733, 534, 335, 131], "600 K": [758, 560, 360, 154], "900 K": [775, 577, 378, 173]}, "seebeck_coefficient_by_axis_microvolt_per_K": {"best conducting": {"300 K": [724, 525, null, 160], "600 K": [774, 575, 376, 168], "900 K": [784, 586, 387, 181]}, "second": {"300 K": [761, 563, null, 115], "600 K": [742, 544, 344, 135], "900 K": [753, 555, 355, 147]}, "third": {"300 K": [754, 556, 358, 165], "600 K": [785, 586, 388, 183], "900 K": [805, 606, 408, 205]}}, "conductivity_over_relaxation_time_1e18_per_ohm_m_s": {"300 K": [0.0015, 0.015, 0.15, 1.3], "600 K": [0.0009, 0.0089, 0.088, 0.77], "900 K": [0.00063, 0.0063, 0.062, 0.55]}, "conductivity_over_relaxation_time_by_axis_1e18_per_ohm_m_s": {"best conducting": {"300 K": [0.0021, 0.021, 0.21, 2.0], "600 K": [0.0014, 0.014, 0.14, 1.3], "900 K": [0.001, 0.01, 0.1, 0.94]}, "second": {"300 K": [0.0021, 0.021, 0.21, 1.7], "600 K": [0.0011, 0.011, 0.11, 0.88], "900 K": [0.00069, 0.0069, 0.068, 0.57]}, "third": {"300 K": [0.00026, 0.0026, 0.026, 0.23], "600 K": [0.00018, 0.0018, 0.018, 0.17], "900 K": [0.00014, 0.0014, 0.014, 0.13]}}, "fermi_level_below_the_valence_band_top_eV": {"300 K": [-0.18, -0.12, -0.06, 0.01], "600 K": [-0.4, -0.28, -0.16, -0.03], "900 K": [-0.63, -0.45, -0.27, -0.08]}, "conductivity_mass_in_electron_masses": {"300 K": [19, 19, 19, 22], "600 K": [31, 32, 32, 36], "900 K": [45, 45, 46, 52]}, "seebeck_mass_in_electron_masses": {"300 K": [6.9, 6.9, 6.8, 5.6], "600 K": [4.0, 4.0, 3.9, 3.3], "900 K": [2.9, 2.9, 2.9, 2.5]}, "highest_power_factor_over_relaxation_time_1e10_W_per_m_K2_s": {"300 K": 2.9, "600 K": 2.1, "900 K": 1.7}, "doping_at_that_power_factor_per_cm3": {"300 K": 6e+20, "600 K": 6e+20, "900 K": 7e+20}, "seebeck_coefficient_at_that_power_factor_microvolt_per_K": {"300 K": 193, "600 K": 200, "900 K": 203}, "gap_of_these_bands_eV": 7.08}, "structure": {"cell": {"a": 6.571, "b": 8.521, "c": 9.696, "beta": 101.27}, "sites": [["Ba", "2a", 0.0054, 0, 0.2398], ["Ba", "2a", 0.4363, 0.1537, 0.9649], ["Ba", "2a", 0.4383, 0.6465, 0.4578], ["B", "2a", 0.0052, 0.3202, 0.4524], ["B", "2a", 0.0791, 0.6274, 0.1358], ["B", "2a", 0.0821, 0.8528, 0.9338], ["B", "2a", 0.0916, 0.0959, 0.6349], ["B", "2a", 0.289, 0.3818, 0.2026], ["B", "2a", 0.3091, 0.8596, 0.7335], ["O", "2a", 0.0067, 0.6761, 0.2648], ["O", "2a", 0.0538, 0.4765, 0.4483], ["O", "2a", 0.0578, 0.022, 0.9584], ["O", "2a", 0.1164, 0.2917, 0.1582], ["O", "2a", 0.1214, 0.773, 0.0692], ["O", "2a", 0.1415, 0.2207, 0.535], ["O", "2a", 0.1765, 0.7612, 0.6237], ["O", "2a", 0.2618, 0.8214, 0.8687], ["O", "2a", 0.2841, 0.5414, 0.1864], ["O", "2a", 0.2876, 0.0241, 0.6958], ["O", "2a", 0.4704, 0.307, 0.2637], ["F", "2a", 0.3583, 0.4359, 0.8874], ["F", "2a", 0.3675, 0.933, 0.3863]], "relaxed_in": "r²SCAN", "starting_structure": "a measured one from the Crystallography Open Database"}, "ground_state": {"method": "r²SCAN", "program": "dft", "energy_above_hull_meV_per_atom": 0, "magnetic_order": "none"}, "notes_on_the_results": {"notes": ["The holes are so heavy that they may hop rather than move in bands, which the calculation assumes.", "The bands are r²SCAN's, corrected by a fit to HSE06's own levels at 36 k-points. Near the edges the fit misses a point that is left out of it by about 1 meV, on average.", "The bands have a gap of 7.08 eV, against a gap of 5.94 eV in r²SCAN with spin–orbit coupling.", "Within 0.3 eV of their top, the valence bands have maxima at Γ (one valley) and at the zone-boundary point k = (0, 0.5, 0.5) (one valley, 0.05 eV lower). Here k is in the reciprocal axes of the conventional cell. Valleys with a barrier of under 15 meV between them count as one. Where two bands cross, the interpolation can make the crossing look like a valley.", "The sums count the calculated bands' states within 1.2 eV of the band edges, with BoltzTraP2's limit on the Fermi function's argument (fd._FD_XMAX) set to 60. For the second set, our script finds the mean squared velocity at each energy in bins of 0.005 meV, on up to eight randomly shifted k-meshes.", "BoltzTraP2 interpolated the bands from 325 k-points that symmetry leaves distinct, and misses further points near the edges by about 1 meV. The crystal's lattice planes lie up to 9.5 Å apart, so each k-point near a band edge was put on a line of 12 across the zone, at right angles to those planes. As a check, the sums were repeated with lines of half as many, and with a Fourier series that is smoother from one line to the next, each time with other random shifts. That changes the given tables of Seebeck coefficients and conductivities by 2% or less, with a coefficient's size taken as at least 86 μV/K and at most 500. Any that it changes by over 5%, or doesn't give, is null, as is an axis's coefficient wherever its conductivity is. So is any mass or power factor that rests on one, or itself changes by over 10%, or whose best doping isn't settled."]}, "run_times": {"this_property": ["r²SCAN+SOC single point with band energies, 6 runs (44 atoms, 24 k-points): from 46 s (bands at 5 k-points) to 2.4 min (bands at 58 k-points) on 16 vCPUs (AMD EPYC), summing to 7.5 min.", "Gaussian-process model of a hybrid's correction to the bands, 3 runs: 1 to 2 s each on 4 vCPUs (AMD EPYC), summing to 5 s.", "HSE06+SOC single point with band energies, 5 runs (44 atoms, 12 k-points, bands at 6 k-points, light settings): 3.1 to 4.6 min each on 32 vCPUs (AMD EPYC), summing to 20 min.", "r²SCAN+SOC single point with band energies, 5 runs (44 atoms, 24 k-points): from 2.8 min to 7.5 min (both of those: bands at 48 k-points) on 16 vCPUs (Intel Xeon), summing to 20 min.", "BoltzTraP2, band interpolation and Boltzmann transport, 3 runs (44 atoms, 44 bands): from 46 s (208 irreducible k-points) to 63 s (325 irreducible k-points) on 4 vCPUs (AMD EPYC), summing to 2.8 min.", "BoltzTraP2, band interpolation and search for valleys (44 atoms, 44 bands, 90 irreducible k-points): 4 s on 4 vCPUs (AMD EPYC).", "Together these used 18 vCPU-hours."]}}